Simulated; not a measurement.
{"formula": "Pb3HgI6Br2", "space_group": "C2/m", "property": "orbital make-up of the electronic states", "method": {"name": "r²SCAN+rVV10, with Löwdin's projections of the states", "program": "our DFT code", "known_error": "In our tests on 61 crystals, our DFT code and VASP agreed within 0.05 eV on a centre and 1 point on a share nine times in ten, but another choice of orbitals often changes a share by 10 to 60% of itself, and typically moves a centre by 0.1 eV, or by 0.3 for an early metal's d and 0.7 for a metal's p."}, "notes": ["Our DFT code projects the states on free atoms' orbitals, made orthogonal by Löwdin's method, and our own script averages over energy, so counts and shares are approximate.", "A shell's centre is the mean energy of the middle 80% of its filled states, over all its element's atoms, and its marks are the means around their 10% and 90% points. Its count includes its share of the bonds, so a formally empty shell has one too.", "Energies are from the valence-band top, and states are counted down to −17 eV. A shell may have gaps between its marks, so its centre is a mean and needn't be a level. Weight in a distant band can pull a mark far out, and the centre too.", "The shares of the highest filled and the lowest empty state are means over any states that are degenerate with them. Those within 0.3 eV can differ, since a flatter band nearby can outweigh that state.", "These states are calculated without spin–orbit coupling, which would split Br 4p, Hg 5d, I 5p and Pb 6p.", "The remaining notes are on the crystal's structure and ground state.", "With spin–orbit coupling a gap in r²SCAN+rVV10 is usually too narrow, so it needn't be nearer the real one than the gap without."], "caution": "Some of these results are doubtful; see the notes after them.", "values": {"filled_shells": {"Pb 6s": {"electrons_per_atom": 2.0, "centre_eV": -6.88, "lower_mark_eV": -8.6, "upper_mark_eV": -1.2}, "Pb 6p": {"electrons_per_atom": 1.5, "centre_eV": null, "lower_mark_eV": null, "upper_mark_eV": -1.4}, "Hg 5d": {"electrons_per_atom": 10.0, "centre_eV": -6.09, "lower_mark_eV": -6.2, "upper_mark_eV": -5.8}, "I 5p": {"electrons_per_atom": 5.3, "centre_eV": -1.42, "lower_mark_eV": -3.4, "upper_mark_eV": -0.3}, "Br 4p": {"electrons_per_atom": 5.4, "centre_eV": -1.97, "lower_mark_eV": -3.5, "upper_mark_eV": -0.9}}, "shares_within_0.3_eV_of_the_valence_band_top_percent": {"I 5p": 82, "Pb 6s": 9, "Br 4p": 6, "Hg 5d": 1, "Pb 6p": 1, "the rest": 1}, "shares_within_0.3_eV_of_the_conduction_band_bottom_percent": {"I 5p": 38, "Pb 6p": 11, "Br 4p": 1, "the rest": 48}, "shares_of_the_highest_filled_state_percent": {"I 5p": 81, "Pb 6s": 12, "Br 4p": 4, "Hg 5d": 2, "Pb 6p": 1}, "shares_of_the_lowest_empty_state_percent": {"I 5p": 36, "Pb 6p": 11, "Br 4p": 3, "the rest": 49}}, "structure": {"cell": {"a": 15.297, "b": 8.952, "c": 7.035, "beta": 94.25}, "sites": [["Pb", "2a", 0, 0, 0], ["Pb", "4f", 0.25, 0.25, 0.5], ["Hg", "2d", 0, 0.5, 0.5], ["I", "4i", 0.3533, 0, 0.7561], ["I", "8j", 0.0867, 0.2567, 0.7572], ["Br", "4i", 0.1709, 0, 0.2487]], "relaxed_in": "r²SCAN+rVV10", "starting_structure": "a calculated one from the Alexandria database"}, "ground_state": {"method": "r²SCAN+rVV10", "program": "our DFT code", "energy_above_hull_meV_per_atom": 59, "magnetic_order": "none"}, "notes_on_the_results": {"notes": ["Part of Pb 6p lies far down, among the s bands, which pull its lower mark down to −12.3 eV, and can pull its centre too, which comes out at −3.50 eV, so neither is given as a value.", "The rest of the states lies in shells that aren't named, such as most elements' outer s, or in no orbital, as between the atoms. At the conduction-band bottom it is so large that the named shells are a poor description. Most metals' empty p shells aren't projected on, so their neighbours' counts and shares take in part of that weight.", "The remaining notes are on the crystal's structure and ground state.", "Spin–orbit coupling narrows the gap in r²SCAN+rVV10 little, if at all. In our tests on such compounds of Pb, Bi or Po, that gap was typically 20 to 30% narrower than HSE06's, which may itself be too wide."]}, "run_times": {"this_property": ["Our DFT code, r²SCAN+rVV10 single point with density of states (12 atoms, 4×4×4 k-mesh, 392-point k-mesh for the density of states): 47 s on 16 vCPUs (Intel Xeon)."]}}